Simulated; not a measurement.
{"formula": "LuNbO4", "space_group": "C2/c", "property": "point defect", "of": {"defect": "O vacancy", "site": ["O", "8f", 0.2499, 0.0324, 0.793]}, "method": {"name": "DD-RSH-CAM supercell at one k-point, with the atoms held where r²SCAN left them after a search in PBEsol, and corrected for its size", "program": "VASP 6.6.1, with our DFT code for the band gap and the permittivities, and pydefect 0.10.1 for the correction", "known_error": "Seven anion vacancies' levels were 0.2 eV from measured ones on average."}, "notes": ["Charges from +2 to −2 were calculated, in a supercell of 60 atoms whose images lie 9.7 Å apart. There, at one mean-value k-point, away from Γ, VASP relaxed eleven defect structures with PBEsol, and then, with r²SCAN, the best at each charge that the defect held. A relaxation stops, often at its first step in the second functional, once it is predicted to gain under 4 meV more in the first or 8 meV in the second, and that gain is counted. One that runs out of steps may have up to 50 meV left. The size correction (after Kumagai and Oba) uses a static permittivity of 14 to 30 by axis. Of two sites it is on the one that is lowest at a charge of +2, by 0.22 eV in PBEsol. Its other charges were started only there, and on another site its levels may differ.", "The remaining notes are on the crystal's structure and ground state.", "In a wide-gap oxide of Ti, V, Nb, Ta, Mo or W, the gap in r²SCAN is typically 0 to 15% below the measured edge of absorption, by our tests."], "caution": "Some of these results are doubtful; see the notes after them.", "structure": {"cell": {"a": 7.014, "b": 10.833, "c": 5.054, "beta": 132.17}, "sites": [["Lu", "4e", 0, 0.1282, 0.25], ["Nb", "4e", 0, 0.6097, 0.25], ["O", "8f", 0.1651, 0.2881, 0.6631], ["O", "8f", 0.2499, 0.0324, 0.793]], "relaxed_in": "r²SCAN", "starting_structure": "a calculated one from the Materials Project"}, "values": {"host_band_gap_eV": 6.3, "stable_charges": [2, 1, 0, -1], "further_charges_may_be_stable": true, "transition_levels": [{"charges": "+2/+1", "above_valence_band_eV": 3.98, "below_conduction_band_eV": 2.32}, {"charges": "+1/0", "above_valence_band_eV": 4.62, "below_conduction_band_eV": 1.68}, {"charges": "0/-1", "above_valence_band_eV": 5.42, "below_conduction_band_eV": 0.88}]}, "ground_state": {"method": "r²SCAN", "program": "our DFT code", "energy_above_hull_meV_per_atom": 0, "magnetic_order": "none"}, "notes_on_the_results": {"notes": ["VASP then ran DD-RSH-CAM on five of the defect's structures and on the perfect cell, with the atoms held. Those are the states that were stable in r²SCAN or might become so, and the hybrid hasn't tested any other charge. The valence-band top is the perfect cell's highest level, moved by r²SCAN's step from its k-point to the true top, and the gap of 6.3 eV is DD-RSH-CAM's by our DFT code. DD-RSH-CAM's share of exact exchange falls from 100% at short range to 22% at long range, which is the inverse of the crystal's electronic permittivity, and is half way between at 0.3 Å. Where a band edge is made of d levels whose shell isn't full, DD-RSH-CAM's gap can be far too wide: by 1 to 3 eV in the monoxides from MnO to NiO (Liu et al., 2020, J. Phys.: Condens. Matter 32, 015502). In our tests it is 0.7 eV too wide in TiO₂, whose shell is empty, and in LiCoO₂, whose cobalt has no moment, it is 6.5 eV where HSE06 gives 4.2.", "A charge of −2 isn't counted, since its last carriers may belong to the host, and stay near the defect only in so small a cell. But it may be a real state of the defect.", "As the Fermi level rises through the gap, the defect's charge seems to go from +2 to +1, then 0, then −1, then −2. (+2/+1) lies 3.98 eV above the valence-band top and 2.32 eV below the conduction-band bottom. (+1/0) lies 4.62 eV above the valence-band top and 1.68 eV below the conduction-band bottom. (0/−1) lies 5.42 eV above the valence-band top and 0.88 eV below the conduction-band bottom. (−1/−2) isn't settled, and came out 6.27 eV above the valence-band top and 0.02 eV below the conduction-band bottom.", "Counting from the valence-band top, the study from r²SCAN's energies, in HSE06's gap of 5.2 eV, has (+2/+1) at 3.35 eV; (+1/0) at 3.84 eV; (0/−1) at 4.61 eV. That puts (+2/+1) 1.88 eV, (+1/0) 1.39 eV and (0/−1) 0.62 eV below HSE06's conduction-band bottom.", "At a charge of +2, its nearest Nb (at first 1.92 Å away) moves about 0.45 Å outwards, and its nearest Lu (at first 2.28 Å away) moves about 0.2 Å outwards. At a charge of +1, with one unpaired electron and 79% of the atoms' spin on one Nb, its nearest Nb (at first 1.92 Å away) moves about 0.1 Å outwards, and its nearest Lu (at first 2.28 Å away) moves about 0.15 Å outwards. At a charge of 0, its nearest Nb (at first 1.92 Å away) moves about 0.05 Å inwards, and its nearest Lu (at first 2.28 Å away) moves about 0.05 Å outwards. At a charge of −1, with one unpaired electron and 81% of the atoms' spin on one Nb, its nearest Nb (at first 1.92 Å away) moves about 0.1 Å inwards, and its nearest Lu (at first 2.28 Å away) moves by under 0.05 Å on average. At a charge of −2, its nearest Nb (at first 1.92 Å away) moves about 0.15 Å inwards, and its nearest Lu (at first 2.28 Å away) moves by under 0.05 Å on average.", "At a charge of −1, DD-RSH-CAM leaves a force of 1.1 eV/Å, net of any in the perfect cell, on an atom, so that state might gain up to some tenths of an eV by relaxing.", "That near the conduction-band bottom, and at so high a charge, (−1/−2) may not lie in the gap at all, given the error of the correction for the cell's size.", "In the study in r²SCAN, the last electron at a charge of −1 is bound hardly more deeply, if at all, than one that traps itself in the perfect crystal, which gains 0.65 eV with its self-interaction avoided. So it may belong or pass to the host, and that charge may not be stable."]}, "run_times": {"this_property": ["Our DFT code, r²SCAN DFPT permittivity and Born charges with their ground state (12 atoms, 75 k-points, further k-points of its own for the field's response): 8 s on 4 vCPUs (AMD EPYC 9R45).", "Our DFT code, RPA@r²SCAN dielectric matrix at one q-point with its ground state (12 atoms, 6 k-points, 1,277 empty bands, 150 eV screening cutoff): 20 s on 16 vCPUs (AMD EPYC).", "Our DFT code, DD-RSH-CAM single point (12 atoms, 45 k-points): 38 s on 16 vCPUs (AMD EPYC).", "Our DFT code, DD-RSH-CAM's screened stand-in single point with band energies (12 atoms, 45 k-points, bands at 6 k-points): 57 s on 16 vCPUs (AMD EPYC).", "Our DFT code, r²SCAN single point (12 atoms, 75 k-points): 7 s on 4 vCPUs (AMD EPYC).", "Our DFT code, HSE06 single point with band energies (12 atoms, 45 k-points, bands at 6 k-points): 54 s on 16 vCPUs (AMD EPYC).", "Our DFT code, r²SCAN single point with band energies (12 atoms, 128 k-points, bands at 4 k-points): 8 s on 4 vCPUs (AMD EPYC).", "Our DFT code, r²SCAN DFPT Γ-point phonons, permittivity and Born charges with their ground state (12 atoms, 75 k-points, further k-points of its own for the field's response): 22 s on 16 vCPUs (AMD EPYC).", "pydefect, finite-size charge corrections, 17 runs: 2 to 3 s each on 4 vCPUs, summing to 42 s.", "Its runs, timed or not, include those on the perfect crystal, and the semilocal search for the defect's structures."]}}